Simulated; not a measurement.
{"material": "amorphous Ta₀.₉Ca₀.₁O₂.₃₅ on GaN", "family": "amorphous insulators on GaN and silicon carbide", "design": {"channel": "GaN", "host": "Ta", "guest": "Ca", "share": 0.1, "nitrogen": 0}, "what": "one cell of amorphous Ta₀.₉Ca₀.₁O₂.₃₅", "formula": "Ca3Ta26O68", "method": "Quenched from the melt with the learned potential PET-MAD, which also gave the vibrations, and relaxed with its cell in r²SCAN (our DFT code). The gap with vibrations is from one snapshot, so its difference from the gap at rest is noisy. A gap is at Γ. It passes over one filled level for every 20 anions, and up to as many empty ones that are spread over fewer than ten atoms. The optical permittivity is from r²SCAN in VASP.", "check_against_measurements": {"summary": "Barriers for holes were compared with 18 photoemission values from three groups, mostly of simple oxides on GaN. A change of insulator within one group's values was 0.63 eV off, against 1.03 eV for predicting no change, but among the metal oxides alone it was hardly better than predicting no change. Barriers for electrons failed the same check (1.6 eV off, no better than no change), and oxynitrides, the interface's own dipole and the other properties are unchecked.", "properties": {"barrier for holes": {"bar": "missed, with an error in a change of 0.63 eV, where 0.5 was allowed and predicting no change gives 1.03", "least_change_taken_as_resolved": "0.65 eV"}}, "failed": {"barrier for electrons": "an error in a change of 1.63 eV, against a bar of 0.50 and 1.60 for predicting no change"}}, "known_limit": "Against 12 measured cases on GaN and SiC, ten of this method's conduction edges were within about 0.8 eV, as often high as low. MgO's was about 3 eV too low, and that of an oxide of Al and Ti 1.5 eV too high. So a change in the barrier for electrons between insulators was no better than predicting none.", "caveats": ["By our own rule, a cell is partly crystallised if its cations' strongest Bragg peak is over half a perfect crystal's. Glassy ones have 0.15 to 0.4 of it, and some lie between.", "The hybrid's gaps of these glasses can miss those of real films by about 2 eV either way. Silica's is 9.9 eV against a measured 8.9 (Afanas'ev and Stesmans, 2000), and MgO's barriers on GaN are 2.3 eV for holes and 0.1 for electrons, against a measured 1.2 and 2.8 (Supardan and colleagues, 2019)."], "quench_ps": 14.4, "partly_crystallised": false, "density_g_cm3": 7.032, "optical_permittivity_zz": 3.98, "gap_ev": {"r2scan": 3.984, "hse06": 5.057, "dielectric_dependent_pbe0": 5.836, "dielectric_dependent_pbe0_with_vibrations": 5.63}, "cations": {"Ca": {"anions_around": 6.333, "median_bond_angstrom": 2.398}, "Ta": {"anions_around": 5.692, "median_bond_angstrom": 1.967}}, "largest_force_left_ev_angstrom": 1.061, "structure_from_learned_potential": {"lattice_angstrom": [[11.431, 0.0, 0.0], [0.0, 11.431, 0.0], [0.0, 0.0, 11.431]], "sites_fractional": [["O", 0.1132, 0.1267, 0.1406], ["Ta", 0.6013, 0.818, 0.5952], ["Ca", 0.7697, 0.034, 0.5116], ["Ca", 0.4667, 0.6762, 0.2219], ["O", 0.7379, 0.3348, 0.6644], ["O", 0.9043, 0.8224, 0.7936], ["O", 0.9601, 0.9259, 0.5698], ["Ta", 0.2848, 0.4452, 0.7925], ["O", 0.9415, 0.4052, 0.2876], ["Ta", 0.2038, 0.6124, 0.3103], ["O", 0.1165, 0.1418, 0.9022], ["O", 0.5002, 0.8817, 0.1371], ["Ta", 0.4367, 0.5559, 0.5238], ["O", 0.7603, 0.5911, 0.4063], ["O", 0.3841, 0.6189, 0.8607], ["O", 0.2804, 0.7134, 0.2162], ["O", 0.1807, 0.4924, 0.916], ["Ta", 0.5895, 0.2772, 0.6407], ["O", 0.7487, 0.9423, 0.1313], ["O", 0.0058, 0.6997, 0.5926], ["O", 0.1138, 0.4738, 0.7196], ["Ta", 0.6502, 0.8229, 0.0496], ["O", 0.8855, 0.863, 0.3617], ["Ta", 0.0389, 0.5339, 0.5846], ["O", 0.065, 0.2016, 0.6478], ["Ta", 0.6729, 0.4595, 0.3258], ["Ta", 0.3204, 0.955, 0.5565], ["O", 0.2877, 0.0538, 0.4302], ["O", 0.3677, 0.8451, 0.7119], ["O", 0.4406, 0.0872, 0.977], ["O", 0.7499, 0.4907, 0.1886], ["O", 0.6636, 0.5643, 0.8628], ["O", 0.3091, 0.0754, 0.669], ["O", 0.9271, 0.534, 0.0056], ["Ta", 0.777, 0.7361, 0.3333], ["Ta", 0.7714, 0.1029, 0.1317], ["O", 0.6914, 0.8236, 0.4622], ["O", 0.0383, 0.344, 0.0134], ["O", 0.4439, 0.5076, 0.1023], ["Ta", 0.5205, 0.2478, 0.9585], ["O", 0.0883, 0.7251, 0.3652], ["O", 0.0929, 0.5512, 0.1952], ["O", 0.4655, 0.8899, 0.5149], ["Ta", 0.397, 0.3675, 0.2039], ["Ta", 0.0177, 0.1842, 0.0285], ["Ta", 0.9, 0.2521, 0.337], ["Ta", 0.0171, 0.4579, 0.8821], ["O", 0.9186, 0.57, 0.7868], ["O", 0.514, 0.6663, 0.609], ["Ta", 0.8947, 0.2605, 0.6551], ["O", 0.1113, 0.9751, 0.7508], ["O", 0.6075, 0.1571, 0.544], ["O", 0.2978, 0.0182, 0.1861], ["O", 0.4339, 0.4077, 0.8648], ["O", 0.3021, 0.8607, 0.9615], ["Ta", 0.3045, 0.7615, 0.8295], ["Ta", 0.9328, 0.5269, 0.1719], ["O", 0.714, 0.7256, 0.6958], ["O", 0.2573, 0.2862, 0.7725], ["O", 0.5357, 0.5529, 0.3819], ["O", 0.9281, 0.4194, 0.5693], ["O", 0.6598, 0.7459, 0.2249], ["O", 0.3051, 0.2424, 0.2726], ["Ta", 0.0309, 0.8392, 0.6956], ["O", 0.1534, 0.7375, 0.7799], ["Ta", 0.1976, 0.1186, 0.2948], ["O", 0.8926, 0.6745, 0.2253], ["O", 0.6558, 0.9475, 0.6684], ["O", 0.8973, 0.223, 0.1588], ["O", 0.3916, 0.2874, 0.0561], ["O", 0.5041, 0.3958, 0.5627], ["O", 0.3261, 0.5136, 0.6494], ["O", 0.5454, 0.3549, 0.2657], ["O", 0.8778, 0.0882, 0.9932], ["O", 0.129, 0.5156, 0.4572], ["O", 0.3266, 0.6415, 0.4407], ["Ta", 0.1706, 0.1364, 0.7457], ["Ta", 0.5224, 0.5318, 0.9554], ["Ca", 0.775, 0.9827, 0.8282], ["O", 0.7834, 0.1181, 0.2997], ["O", 0.8344, 0.1219, 0.7074], ["O", 0.6055, 0.3859, 0.9935], ["O", 0.1005, 0.9749, 0.3287], ["O", 0.7519, 0.3368, 0.3892], ["O", 0.6422, 0.1696, 0.0577], ["O", 0.1806, 0.8674, 0.5445], ["Ta", 0.0398, 0.8654, 0.4252], ["Ta", 0.789, 0.6653, 0.8248], ["O", 0.6153, 0.9155, 0.9277], ["Ta", 0.3838, 0.9654, 0.0642], ["O", 0.3082, 0.4764, 0.2851], ["O", 0.9467, 0.3297, 0.8066], ["O", 0.5472, 0.2192, 0.7954], ["O", 0.0635, 0.2057, 0.3468], ["O", 0.5504, 0.6856, 0.0236], ["O", 0.7776, 0.7462, 0.9701], ["O", 0.8884, 0.1958, 0.496]]}, "structure_after_r2scan": {"lattice_angstrom": [[11.305, 0.069, -0.165], [0.069, 11.193, 0.365], [-0.165, 0.365, 11.049]], "sites_fractional": [["O", 0.0837, 0.1593, 0.1502], ["Ta", 0.6069, 0.8048, 0.5761], ["Ca", 0.7766, 0.0444, 0.5264], ["Ca", 0.4578, 0.6769, 0.237], ["O", 0.7304, 0.3363, 0.6887], ["O", 0.9235, 0.8063, 0.8097], ["O", 0.9639, 0.9277, 0.5862], ["Ta", 0.3032, 0.4509, 0.7923], ["O", 0.9475, 0.4128, 0.2764], ["Ta", 0.1964, 0.6228, 0.297], ["O", 0.1093, 0.1583, 0.9189], ["O", 0.4879, 0.8813, 0.1638], ["Ta", 0.4441, 0.5456, 0.519], ["O", 0.7572, 0.584, 0.3542], ["O", 0.384, 0.5812, 0.8845], ["O", 0.2813, 0.7575, 0.1911], ["O", 0.1874, 0.4684, 0.9223], ["Ta", 0.5773, 0.2745, 0.6726], ["O", 0.7489, 0.9036, 0.1745], ["O", 0.0286, 0.7099, 0.5788], ["O", 0.1239, 0.4614, 0.7165], ["Ta", 0.6177, 0.8403, 0.0437], ["O", 0.8825, 0.8359, 0.378], ["Ta", 0.0446, 0.5394, 0.5804], ["O", 0.067, 0.2163, 0.6606], ["Ta", 0.6558, 0.4639, 0.2714], ["Ta", 0.3272, 0.9602, 0.576], ["O", 0.2819, 0.0729, 0.4462], ["O", 0.3845, 0.8371, 0.7234], ["O", 0.4006, 0.0565, 0.0115], ["O", 0.7627, 0.4883, 0.1395], ["O", 0.6874, 0.5561, 0.882], ["O", 0.3137, 0.0726, 0.6929], ["O", 0.9303, 0.5837, 0.9653], ["Ta", 0.7737, 0.7409, 0.2894], ["Ta", 0.7665, 0.0761, 0.1517], ["O", 0.6659, 0.8017, 0.4241], ["O", 0.9994, 0.3835, 0.0407], ["O", 0.5289, 0.4973, 0.1097], ["Ta", 0.5269, 0.1581, 0.9885], ["O", 0.1113, 0.7542, 0.3466], ["O", 0.095, 0.5707, 0.1748], ["O", 0.4673, 0.8966, 0.5148], ["Ta", 0.3929, 0.3682, 0.1825], ["Ta", 0.9879, 0.2094, 0.0244], ["Ta", 0.895, 0.2586, 0.3307], ["Ta", 0.0242, 0.468, 0.8754], ["O", 0.9335, 0.5697, 0.7503], ["O", 0.5236, 0.6532, 0.6088], ["Ta", 0.8896, 0.2701, 0.6645], ["O", 0.1129, 0.9798, 0.7746], ["O", 0.6068, 0.1602, 0.5748], ["O", 0.2568, 0.0131, 0.2084], ["O", 0.4797, 0.4103, 0.7979], ["O", 0.2687, 0.8621, 0.9599], ["Ta", 0.3368, 0.7518, 0.8579], ["Ta", 0.9311, 0.5284, 0.142], ["O", 0.7341, 0.7033, 0.6801], ["O", 0.2794, 0.2841, 0.7876], ["O", 0.5443, 0.544, 0.377], ["O", 0.9267, 0.4326, 0.5641], ["O", 0.6436, 0.7112, 0.1714], ["O", 0.2881, 0.2567, 0.2516], ["Ta", 0.0584, 0.8394, 0.7167], ["O", 0.1778, 0.7258, 0.7917], ["Ta", 0.1817, 0.1308, 0.3092], ["O", 0.8935, 0.6859, 0.1886], ["O", 0.6764, 0.9234, 0.6588], ["O", 0.8607, 0.232, 0.1535], ["O", 0.4253, 0.3015, 0.0259], ["O", 0.4854, 0.3804, 0.5583], ["O", 0.3153, 0.5272, 0.6369], ["O", 0.5214, 0.3405, 0.2829], ["O", 0.871, 0.0804, 0.007], ["O", 0.1281, 0.5288, 0.4369], ["O", 0.3397, 0.6377, 0.4115], ["Ta", 0.1773, 0.1479, 0.7662], ["Ta", 0.5659, 0.4591, 0.9428], ["Ca", 0.7831, 0.9743, 0.8391], ["O", 0.8146, 0.0904, 0.3177], ["O", 0.8457, 0.122, 0.7191], ["O", 0.6437, 0.3177, 0.965], ["O", 0.0737, 0.9972, 0.3522], ["O", 0.7401, 0.3378, 0.3439], ["O", 0.6189, 0.1509, 0.1474], ["O", 0.1872, 0.8728, 0.5653], ["Ta", 0.0326, 0.8627, 0.442], ["Ta", 0.8088, 0.6674, 0.8243], ["O", 0.635, 0.0094, 0.9863], ["Ta", 0.3307, 0.9122, 0.1114], ["O", 0.3208, 0.5115, 0.222], ["O", 0.9478, 0.3231, 0.8344], ["O", 0.541, 0.1731, 0.817], ["O", 0.0611, 0.2253, 0.3713], ["O", 0.489, 0.7761, 0.9591], ["O", 0.7335, 0.7848, 0.9348], ["O", 0.8697, 0.2199, 0.5028]]}, "run_times": ["r²SCAN and HSE06 on the channel's crystal in our DFT code (4 atoms): 11 s on 16 vCPUs (Intel Xeon).", "melt, quench and vibrations of the glass with PET-MAD, 6 runs (97 atoms): 1,862 to 2,019 s each on 4 vCPUs (AMD EPYC).", "r²SCAN relaxation of the glass in our DFT code, 6 runs (97 atoms): 222 to 972 s each on 16 vCPUs (Intel Xeon).", "levels of the glass in our DFT code, once with HSE06 and twice with dielectric-dependent PBE0, 6 runs (97 atoms): 283 to 725 s each on 16 vCPUs (Intel Xeon).", "melt and quench of the insulator on the channel with PET-MAD, 10 runs (281 atoms): 801 to 2,322 s each on 16 vCPUs (AMD EPYC, Intel Xeon).", "r²SCAN relaxation of the stack in our DFT code, 10 runs (371 atoms): 545 to 1,282 s each on 16 vCPUs (Intel Xeon)."]}